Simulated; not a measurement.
{"formula": "BiInSeS2", "space_group": "P2_1/m", "property": "Bader charges", "method": {"name": "r²SCAN+rVV10, with Bader's analysis of the density", "program": "our DFT code", "known_error": "In our tests on over 100 crystals, our DFT code's and VASP's mean charges of an element differed by 0.01 e in the median, and by about 0.3 e at most, in perchlorates, where our DFT code's match a calculation with all the electrons."}, "notes": ["Sites are numbered by element in the order of the structure's list, and are given only where an element's atoms differ by 0.05 e or more.", "A Bader charge is not an oxidation state: in a salt it's usually smaller, and in an alloy it also counts how the atoms share the space.", "Our own script averages the atoms' charges, and gives any maximum of the density on a bond between two like atoms of a non-metal or metalloid to those atoms.", "The values leave out spin–orbit coupling.", "The remaining notes are on the crystal's structure and ground state.", "With spin–orbit coupling a gap in r²SCAN+rVV10 is usually too narrow, so it needn't be nearer the real one than the gap without."], "caution": "The crystal's structure or ground state is in some doubt; see the notes after the results.", "values": {"mean_charges_e": {"Bi": 1.3, "In": 1.32, "Se": -0.78, "S": -0.92}, "charges_of_unlike_sites_e": {"S1": -0.88, "S2": -0.96}, "mean_basin_volumes_Å3": {"Bi": 24.6, "In": 18.3, "Se": 37.8, "S": 26.3}}, "structure": {"cell": {"a": 6.403, "b": 5.333, "c": 7.867, "beta": 83.37}, "sites": [["Bi", "2e", 0.2504, 0.25, 0.0869], ["In", "2e", 0.1221, 0.25, 0.6382], ["Se", "2e", 0.4806, 0.25, 0.7508], ["S", "2e", 0.8935, 0.25, 0.933], ["S", "2e", 0.9365, 0.25, 0.3801]], "relaxed_in": "r²SCAN+rVV10", "starting_structure": "a calculated one from the Alexandria database"}, "ground_state": {"method": "r²SCAN+rVV10", "program": "our DFT code", "energy_above_hull_meV_per_atom": 110, "magnetic_order": "none"}, "notes_on_the_results": {"notes": ["The remaining notes are on the crystal's structure and ground state.", "Spin–orbit coupling narrows the gap in r²SCAN+rVV10 little, if at all. In our tests on such compounds of Pb, Bi or Po, that gap was typically 20 to 30% narrower than HSE06's, which may itself be too wide."]}, "run_times": {"this_property": ["Our DFT code, r²SCAN+rVV10 single point with Bader charges (10 atoms, 150 k-points): 10 s on 16 vCPUs (AMD EPYC)."]}}